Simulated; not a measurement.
{"formula": "AgCuCdSiTe4", "space_group": "I-4", "property": "surface energy and band edges", "of": {"face": "(1 0 1)", "terminations": ["half a plane of Cd, with Te at 0.86 Å beneath it as cut", "half a plane of Cd, with Te at 0.72 Å beneath it as cut"]}, "method": {"name": "r²SCAN+rVV10 on a slab, with HSE06 for the band edges that are marked so", "program": "dft", "known_error": "In our tests on ten faces, ionisation energies were on average 0.4 eV off in HSE06 and 0.8 in r²SCAN, and up to 1.1 and 1.7 too low (MgO), and seven faces' affinities 0.3 and 0.4 eV off on average, and up to 0.9 and 1.2; the surface energy is untested."}, "notes": ["The cut leaves half of one plane on each side, and a face that ends in a whole plane can have very different values.", "The cut breaks 4.7 Cd–Te (2.85 Å), 2.4 Ag–Te (2.75 Å) and 2.4 Cu–Te (2.55 Å) bonds per nm², for the two new faces together.", "The slab's two sides differ, so its energy and stress are their means, and any pair of numbers is in the order of the terminations.", "The slab is bare and stoichiometric. A learned potential (PET-OMat) chose its cut and starting positions, from which r²SCAN+rVV10 relaxed it, with its middle held. A reconstruction may have been missed.", "The remaining notes are on the crystal's structure and ground state.", "r²SCAN+rVV10 puts Cu's and Ag's filled d levels too high, so such a compound's gap is typically 0.6 to 1.1 eV too narrow, and can close.", "With spin–orbit coupling a gap in r²SCAN+rVV10 is usually too narrow, so it needn't be nearer the real one than the gap without."], "caution": "Some of these results are doubtful; see the notes after them.", "values": {"mean_surface_energy_J_per_m2": 0.48, "ionisation_energy_eV": [5.01, 4.85], "electron_affinity_eV": [4.36, 4.2], "ionisation_energy_hse06_eV": [5.36, 5.19], "electron_affinity_hse06_eV": [4.19, 4.02], "mean_tensile_surface_stress_averaged_over_directions_N_per_m": -0.1, "outer_atoms_move_out_from_slab_middle_A": [{"Cd": -1.9}, {"Cd": -1.74}]}, "structure": {"cell": {"a": 6.231, "c": 12.021}, "sites": [["Ag", "2a", 0, 0, 0], ["Cu", "2b", 0, 0, 0.5], ["Cd", "2c", 0, 0.5, 0.25], ["Si", "2d", 0, 0.5, 0.75], ["Te", "8g", 0.2151, 0.2581, 0.6214]], "relaxed_in": "r²SCAN+rVV10", "starting_structure": "a calculated one from the Open Quantum Materials Database", "slab": {"atoms": 64, "thickness_A": 22.1, "surface_cell": {"a": 7.45, "b": 11.54, "gamma": 101.2}}}, "ground_state": {"method": "r²SCAN+rVV10", "program": "dft", "energy_above_hull_meV_per_atom": 12, "magnetic_order": "none"}, "notes_on_the_results": {"notes": ["Relaxing forms new Cu–Cd bonds of 2.79 Å.", "It moves Cd atoms by up to 2.2 Å, so the values are of a face that has rearranged, and may no longer end as it was cut.", "The values leave out spin–orbit coupling, which takes the crystal's gap from 0.65 to 0.47 eV, and can move both band edges."]}, "run_times": {"this_property": ["The learned potential PET-OMat, first guess at the structure, which DFT may not use (8 atoms): 9 s on 4 vCPUs (Intel Xeon).", "The learned potential PET-OMat, screening and relaxations of candidate slabs, 3 runs (at most 128 atoms): from 75 s (1 face) to 5.4 min (14 faces) on 16 vCPUs, summing to 8.1 min.", "r²SCAN+rVV10 single point, 24 runs: from 20 s (32 atoms, 6 k-points, cell with vacuum) to 8.2 min (96 atoms, 25 k-points, cell with vacuum) on 16 vCPUs (AMD EPYC), summing to 47 min.", "r²SCAN+rVV10 single point (8 atoms, 150 k-points): 52 s on 4 vCPUs (AMD EPYC).", "r²SCAN+rVV10 relaxation in a fixed cell, 6 runs (cell with vacuum): from 81 s (32 atoms, 8 k-points, 8 steps) to 3.0 min (64 atoms, 8 k-points, 7 steps) on 16 vCPUs (AMD EPYC), summing to 13 min.", "r²SCAN+rVV10 single point with band energies, 3 runs (bands at 17 k-points, cell with vacuum): from 2.5 min (48 atoms, 15 k-points) to 4.5 min (64 atoms, 12 k-points) on 16 vCPUs (AMD EPYC), summing to 11 min.", "r²SCAN+rVV10 single point with band energies (8 atoms, 75 k-points, bands at 1 k-point): 16 s on 4 vCPUs (AMD EPYC).", "HSE06 single point with band energies (8 atoms, 75 k-points, bands at 1 k-point): 32 s on 16 vCPUs (AMD EPYC).", "HSE06 single point (32 atoms, 6 k-points, cell with vacuum): 24 min on 16 vCPUs (AMD EPYC).", "HSE06 single point, 2 runs (48 atoms, 6 k-points, cell with vacuum): 37 to 41 min each on 32 vCPUs (AMD EPYC).", "Together these used 69 vCPU-hours.", "These runs were for 5 cuts of its faces together."]}}